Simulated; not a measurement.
{"formula": "Ba2La2ZnW2O12", "space_group": "R-3", "property": "shifts of the vibrations at Γ with pressure", "method": {"name": "harmonic modes at Γ, from force constants by perturbation theory in r²SCAN, in cells with 2% less and more volume, with the shape and atoms relaxed", "program": "The DFT code, with our own scripts for the modes and their slopes", "known_error": "In our tests on 14 insulators without moments, half of 62 measured slopes, all under 10 cm⁻¹ per GPa, were met within 0.4, and nine in ten within 1.1."}, "notes": ["A Grüneisen parameter is −d ln ν/d ln V, and a slope is that times the frequency over the bulk modulus, both at zero pressure and 0 K.", "In our tests, two codes' Grüneisen parameters differed by up to 0.15 for lines above 170 cm⁻¹, and mostly by up to 0.4 for those from 90 to 150, and none under 90 was compared. For a line near 90 cm⁻¹ that pressure softens fast, they were −5.9 and −4.4.", "Polar modes are taken at their transverse frequencies.", "The values leave out spin–orbit coupling.", "The remaining notes are on the crystal's structure and ground state.", "In a wide-gap oxide of Ti, V, Nb, Ta, Mo or W, the gap in r²SCAN is typically 0 to 15% below the measured edge of absorption, by our tests."], "structure": {"cell": {"a": 5.698, "c": 27.456}, "sites": [["Ba", "6c", 0, 0, 0.1338], ["La", "6c", 0, 0, 0.293], ["Zn", "3a", 0, 0, 0], ["W", "6c", 0, 0, 0.4185], ["O", "18f", 0.0084, 0.4662, 0.1175], ["O", "18f", 0.0283, 0.4476, 0.2949]], "relaxed_in": "r²SCAN", "starting_structure": "a calculated one from the Open Quantum Materials Database"}, "values": {"highest_mode_slope_cm-1_per_GPa": 4.2, "highest_mode_gruneisen_parameter": 0.57, "least_gruneisen_parameter_of_modes_from_50_cm-1": -0.07, "modes": [{"frequency_cm-1": 82, "symmetry": "Eg", "allowed_in": "Raman", "gruneisen_parameter": 1.9, "slope_cm-1_per_GPa": 1.4, "kinetic_energy_and_motion": "W 38%, La 30%, Ba 17%"}, {"frequency_cm-1": 88, "symmetry": "Ag", "allowed_in": "Raman", "gruneisen_parameter": 3.1, "slope_cm-1_per_GPa": 2.5, "kinetic_energy_and_motion": "Ba 78%"}, {"frequency_cm-1": 89, "symmetry": "Eu", "allowed_in": "infrared", "gruneisen_parameter": 2.9, "slope_cm-1_per_GPa": 2.3, "kinetic_energy_and_motion": "Ba 48%, La 26%, O 20%"}, {"frequency_cm-1": 91, "symmetry": "Au", "allowed_in": "infrared", "gruneisen_parameter": 5.9, "slope_cm-1_per_GPa": 4.8, "kinetic_energy_and_motion": "Ba 70%, O 15%"}, {"frequency_cm-1": 104, "symmetry": "Ag", "allowed_in": "Raman", "gruneisen_parameter": 2.5, "slope_cm-1_per_GPa": 2.4, "kinetic_energy_and_motion": "La 67%, Ba 18%"}, {"frequency_cm-1": 104, "symmetry": "Eg", "allowed_in": "Raman", "gruneisen_parameter": 1.3, "slope_cm-1_per_GPa": 1.2, "kinetic_energy_and_motion": "O 58%, Ba 33%"}, {"frequency_cm-1": 124, "symmetry": "Au", "allowed_in": "infrared", "gruneisen_parameter": 2.3, "slope_cm-1_per_GPa": 2.5, "kinetic_energy_and_motion": "La 50%, Zn 42%"}, {"frequency_cm-1": 143, "symmetry": "Eg", "allowed_in": "Raman", "gruneisen_parameter": 1.5, "slope_cm-1_per_GPa": 1.9, "kinetic_energy_and_motion": "Ba 36%, O 31%, La 28%"}, {"frequency_cm-1": 144, "symmetry": "Eu", "allowed_in": "infrared", "gruneisen_parameter": 1.9, "slope_cm-1_per_GPa": 2.4, "kinetic_energy_and_motion": "La 38%, W 28%, O 20%"}, {"frequency_cm-1": 152, "symmetry": "Ag", "allowed_in": "Raman", "gruneisen_parameter": 1.8, "slope_cm-1_per_GPa": 2.4, "kinetic_energy_and_motion": "W 56%, La 22%, O 18%; shifts WO₆ groups"}, {"frequency_cm-1": 153, "symmetry": "Eg", "allowed_in": "Raman", "gruneisen_parameter": 1.6, "slope_cm-1_per_GPa": 2.2, "kinetic_energy_and_motion": "O 34%, La 33%, W 20%"}, {"frequency_cm-1": 162, "symmetry": "Eu", "allowed_in": "infrared", "gruneisen_parameter": 1.3, "slope_cm-1_per_GPa": 1.9, "kinetic_energy_and_motion": "O 69%; turns WO₆ groups"}, {"frequency_cm-1": 185, "symmetry": "Eu", "allowed_in": "infrared", "gruneisen_parameter": 2.97, "slope_cm-1_per_GPa": 4.9, "kinetic_energy_and_motion": "Zn 72%, O 26%; stretches Zn–O"}, {"frequency_cm-1": 190, "symmetry": "Au", "allowed_in": "infrared", "gruneisen_parameter": 1.36, "slope_cm-1_per_GPa": 2.3, "kinetic_energy_and_motion": "Zn 50%, La 22%, W 16%"}, {"frequency_cm-1": 207, "symmetry": "Ag", "allowed_in": "Raman", "gruneisen_parameter": 0.34, "slope_cm-1_per_GPa": 0.6, "kinetic_energy_and_motion": "O 98%; turns WO₆ groups"}, {"frequency_cm-1": 227, "symmetry": "Au", "allowed_in": "infrared", "gruneisen_parameter": 0.76, "slope_cm-1_per_GPa": 1.6, "kinetic_energy_and_motion": "O 97%; turns WO₆ groups"}, {"frequency_cm-1": 228, "symmetry": "Eg", "allowed_in": "Raman", "gruneisen_parameter": 1.41, "slope_cm-1_per_GPa": 2.9, "kinetic_energy_and_motion": "O 81%, W 16%; bends WO₆ groups"}, {"frequency_cm-1": 245, "symmetry": "Eu", "allowed_in": "infrared", "gruneisen_parameter": 1.1, "slope_cm-1_per_GPa": 2.4, "kinetic_energy_and_motion": "O 79%; bends WO₆ groups"}, {"frequency_cm-1": 287, "symmetry": "Au", "allowed_in": "infrared", "gruneisen_parameter": 0.29, "slope_cm-1_per_GPa": 0.8, "kinetic_energy_and_motion": "O 77%, W 21%; bends WO₆ groups"}, {"frequency_cm-1": 296, "symmetry": "Eu", "allowed_in": "infrared", "gruneisen_parameter": 0.66, "slope_cm-1_per_GPa": 1.7, "kinetic_energy_and_motion": "O 77%, W 21%; bends WO₆ groups"}, {"frequency_cm-1": 298, "symmetry": "Ag", "allowed_in": "Raman", "gruneisen_parameter": -0.07, "slope_cm-1_per_GPa": -0.2, "kinetic_energy_and_motion": "O 99%; bends WO₆ groups"}, {"frequency_cm-1": 321, "symmetry": "Eg", "allowed_in": "Raman", "gruneisen_parameter": 0.79, "slope_cm-1_per_GPa": 2.2, "kinetic_energy_and_motion": "O 87%; bends WO₆ groups"}, {"frequency_cm-1": 324, "symmetry": "Au", "allowed_in": "infrared", "gruneisen_parameter": 0.21, "slope_cm-1_per_GPa": 0.6, "kinetic_energy_and_motion": "O 92%; bends WO₆ groups"}, {"frequency_cm-1": 404, "symmetry": "Ag", "allowed_in": "Raman", "gruneisen_parameter": 0.61, "slope_cm-1_per_GPa": 2.2, "kinetic_energy_and_motion": "O 91%; bends WO₆ groups"}, {"frequency_cm-1": 418, "symmetry": "Eu", "allowed_in": "infrared", "gruneisen_parameter": 0.47, "slope_cm-1_per_GPa": 1.8, "kinetic_energy_and_motion": "O 100%; bends WO₆ groups"}, {"frequency_cm-1": 428, "symmetry": "Ag", "allowed_in": "Raman", "gruneisen_parameter": 0.58, "slope_cm-1_per_GPa": 2.2, "kinetic_energy_and_motion": "O 99%; bends WO₆ groups"}, {"frequency_cm-1": 438, "symmetry": "Eg", "allowed_in": "Raman", "gruneisen_parameter": 0.48, "slope_cm-1_per_GPa": 1.9, "kinetic_energy_and_motion": "O 100%; bends WO₆ groups"}, {"frequency_cm-1": 467, "symmetry": "Au", "allowed_in": "infrared", "gruneisen_parameter": 0.42, "slope_cm-1_per_GPa": 1.8, "kinetic_energy_and_motion": "O 98%; bends WO₆ groups"}, {"frequency_cm-1": 489, "symmetry": "Eg", "allowed_in": "Raman", "gruneisen_parameter": 1.25, "slope_cm-1_per_GPa": 5.5, "kinetic_energy_and_motion": "O 100%; stretches W–O antisymmetrically"}, {"frequency_cm-1": 561, "symmetry": "Au", "allowed_in": "infrared", "gruneisen_parameter": 1.22, "slope_cm-1_per_GPa": 6.1, "kinetic_energy_and_motion": "O 96%; stretches W–O antisymmetrically"}, {"frequency_cm-1": 573, "symmetry": "Eu", "allowed_in": "infrared", "gruneisen_parameter": 1.19, "slope_cm-1_per_GPa": 6.1, "kinetic_energy_and_motion": "O 100%; stretches W–O antisymmetrically"}, {"frequency_cm-1": 668, "symmetry": "Eg", "allowed_in": "Raman", "gruneisen_parameter": 0.77, "slope_cm-1_per_GPa": 4.6, "kinetic_energy_and_motion": "O 94%; stretches W–O antisymmetrically"}, {"frequency_cm-1": 676, "symmetry": "Eu", "allowed_in": "infrared", "gruneisen_parameter": 0.78, "slope_cm-1_per_GPa": 4.7, "kinetic_energy_and_motion": "O 94%; stretches W–O antisymmetrically"}, {"frequency_cm-1": 698, "symmetry": "Ag", "allowed_in": "Raman", "gruneisen_parameter": 0.94, "slope_cm-1_per_GPa": 5.9, "kinetic_energy_and_motion": "O 94%; stretches W–O antisymmetrically"}, {"frequency_cm-1": 828, "symmetry": "Au", "allowed_in": "infrared", "gruneisen_parameter": 0.62, "slope_cm-1_per_GPa": 4.6, "kinetic_energy_and_motion": "O 99%; stretches W–O symmetrically"}, {"frequency_cm-1": 837, "symmetry": "Ag", "allowed_in": "Raman", "gruneisen_parameter": 0.57, "slope_cm-1_per_GPa": 4.2, "kinetic_energy_and_motion": "O 99%; stretches W–O"}], "bulk_modulus_GPa": 112, "percent_change_of_axes_for_1_percent_of_volume": {"a": 0.26, "c": 0.48}}, "ground_state": {"method": "r²SCAN", "program": "dft", "energy_above_hull_meV_per_atom": 4, "magnetic_order": "none"}, "notes_on_the_results": {"notes": ["A separate calculation of its harmonic spectrum, by frozen waves, found no imaginary mode at its own wavevectors."]}, "run_times": {"this_property": ["r²SCAN relaxation in a fixed cell, 5 runs (19 atoms, 196 k-points): from 11 s (4 steps) to 21 s (5 steps) on 16 vCPUs (AMD EPYC), summing to 82 s.", "r²SCAN DFPT Γ-point phonons with their ground state, 3 runs (19 atoms, 32 k-points): 18 to 47 s each on 16 vCPUs, summing to 87 s.", "Together these used 45 vCPU-minutes."]}}